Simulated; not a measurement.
{"formula": "BiCoSbO6", "space_group": "P4_2nm", "property": "magnetic moments under pressure", "method": {"name": "r²SCAN+U (U = 2.3 eV on Co), from cells of slightly less and more volume with the shape and atoms relaxed, at 0 K", "program": "dft", "known_error": "In our tests of r²SCAN on three strongly magnetic metals, the net moment's fall with pressure was within 12% of the measured one in two of them, but three times too small in YFe₂, and in 29 crystals whose d ln m/d ln V was 1 or more, another meta-GGA found no magnetic order in half, and typically differed by a factor of two in the rest."}, "notes": ["The values leave out spin–orbit coupling.", "The remaining notes are on the crystal's structure and ground state.", "r²SCAN+U can choose the wrong magnetic order, or give one to a crystal that really has none."], "caution": "The crystal's structure or ground state is in some doubt; see the notes after the results.", "values": {"log_moment_slope_with_log_volume": 0.04, "hydrostatic_bulk_modulus_GPa": 170}, "structure": {"cell": {"a": 4.753, "c": 9.578}, "sites": [["Bi", "2a", 0, 0, 0], ["Co", "2a", 0, 0, 0.3316], ["Sb", "2a", 0, 0, 0.6655], ["O", "4c", 0.1871, 0.1871, 0.5051], ["O", "4c", 0.1942, 0.1942, 0.8245], ["O", "4c", 0.2027, 0.2027, 0.1675]], "relaxed_in": "r²SCAN+U (U = 2.3 eV on Co)", "starting_structure": "a calculated one from the Alexandria database"}, "ground_state": {"method": "r²SCAN+U", "program": "dft", "energy_above_hull_meV_per_atom": 55, "magnetic_order": "antiferromagnetic"}, "notes_on_the_results": {"notes": ["With 2% less and more volume (steps of 0.02 in ln V), and the shape and atoms relaxed, in the same magnetic order, the pressure changes by +3.57 and −3.21 GPa, which is a bulk modulus of 170 GPa. Each 1% of volume changes a by 0.41% and c by 0.18%.", "The integral of the spin density's size, which is 0.34 μB per atom, changes by −0.07% when squeezed and by +0.07% when stretched, so d ln m/d ln V is 0.04.", "The remaining notes are on the crystal's structure and ground state.", "The crystal comes out as a metal with its U, which suits insulators: a U favours moments, and an order of charges or orbitals that would open a gap can be missed."]}, "run_times": {"this_property": ["r²SCAN+U relaxation in a fixed cell, 7 runs (36 atoms, 224 k-points, spin-polarised): from 2.7 min (2 steps) to 7.3 min (5 steps) on 16 vCPUs (AMD EPYC), summing to 34 min."]}}